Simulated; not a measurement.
{"formula": "LiYRuH6", "space_group": "F-43m", "property": "electric field gradients and quadrupole couplings", "method": {"name": "r²SCAN", "program": "dft", "known_error": "In our tests on 74 crystals, 83 quadrupole couplings of various elements lay typically 10% from the measured ones, and within 25% four times in five, though small ones can be far off."}, "notes": ["The gradients are for atoms at rest. Vzz is the tensor's principal value of largest size. A coupling is the size of eQVzz/h, for the isotope's tabulated quadrupole moment Q (Stone, IAEA, INDC(NDS)-0833, 2021).", "Our tests had no ²H.", "The remaining notes are on the crystal's structure and ground state.", "The gap in r²SCAN is typically 20 to 30% too narrow, by our tests."], "values": {"sites": {"Li": {"Vzz_1e21_V_per_m2": 0.0}, "Y": {"Vzz_1e21_V_per_m2": 0.0}, "Ru": {"Vzz_1e21_V_per_m2": 0.0}, "H": {"Vzz_1e21_V_per_m2": 0.89, "asymmetry": 0.44, "Vzz_axis": "along ⟨100⟩ (towards a neighbouring Ru)", "isotope": "2H", "quadrupole_coupling_size_MHz": 0.062, "highest_NQR_line_MHz": 0.053}}}, "structure": {"cell": {"a": 6.844}, "sites": [["Li", "4a", 0, 0, 0], ["Y", "4b", 0.5, 0.5, 0.5], ["Ru", "4c", 0.25, 0.25, 0.25], ["H", "24g", 0.0032, 0.25, 0.25]], "relaxed_in": "r²SCAN", "starting_structure": "a calculated one, made by putting other elements into a structure from the Materials Project or the Crystallography Open Database and relaxing it with the learned potential PET-OMat"}, "ground_state": {"method": "r²SCAN", "program": "dft", "energy_above_hull_meV_per_atom": 0, "magnetic_order": "none"}, "run_times": {"this_property": ["r²SCAN single point with electric field gradients (9 atoms, 8×8×8 k-mesh): 6 s on 4 vCPUs (Intel Xeon)."]}}